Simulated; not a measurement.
{"formula": "Pr3Os4Ge13", "space_group": "Pm-3n", "property": "electric field gradients and quadrupole couplings", "method": {"name": "r²SCAN", "program": "our DFT code", "known_error": "These runs use's own PAW data, which differ from the ground state's."}, "notes": ["The gradients are for atoms at rest. Vzz is the tensor's principal value of largest size. A coupling is the size of eQVzz/h, for the isotope's tabulated quadrupole moment Q (Stone, IAEA, INDC(NDS)-0833, 2021). A site's number counts its element's sites in the structure's order.", "Spin–orbit coupling is left out, which can move the gradients at and beside Os. In our tests it moved some heavy elements' by next to nothing, and Bi's in Bi₂Se₃ by over half.", "We haven't compared a gradient at Os with measurement, so the known error doesn't cover it.", "In our tests on five metals of lanthanides with 4f in the core, each relaxed in both codes, our DFT code's and VASP's gradients at atoms other than the lanthanide and Pt differed by up to a quarter, and small ones and their asymmetries by more.", "Any hyperfine field from the 4f moments of Pr is left out.", "The remaining notes are on the crystal's structure and ground state.", "Pr is calculated as trivalent, with its 4f electrons held in the core, so their moment and levels are left out. Its PAW file is pslibrary's, regenerated with an added f projector that was set by agreement with VASP.", "The ground state's values with spin–orbit coupling are our DFT code's without it, plus the changes that VASP finds in r²SCAN, since our DFT code can't add it with our PAW files that hold 4f electrons in the core."], "values": {"sites": {"Pr": {"Vzz_1e21_V_per_m2": null}, "Os": {"Vzz_1e21_V_per_m2": 6.02, "asymmetry": 0.0, "Vzz_axis": "along ⟨111⟩", "isotope": "189Os", "quadrupole_coupling_size_MHz": 125, "highest_NQR_line_MHz": 62.6}, "Ge1": {"Vzz_1e21_V_per_m2": 0.0}, "Ge2": {"Vzz_1e21_V_per_m2": 19.5, "asymmetry": 0.73, "isotope": "73Ge", "quadrupole_coupling_size_MHz": 92.6, "highest_NQR_line_MHz": 14.8}}}, "structure": {"cell": {"a": 9.151}, "sites": [["Pr", "6c", 0.25, 0, 0.5], ["Os", "8e", 0.25, 0.25, 0.25], ["Ge", "2a", 0, 0, 0], ["Ge", "24k", 0, 0.1443, 0.2897]], "relaxed_in": "r²SCAN", "starting_structure": "a calculated one from the Materials Project"}, "ground_state": {"method": "r²SCAN", "program": "our DFT code", "energy_above_hull_meV_per_atom": 81, "magnetic_order_without_4f_moments": "none"}, "notes_on_the_results": {"notes": ["In 10²¹ V/m², Vzz comes out as +17.5 (asymmetry 0.00) at Pr. That isn't given as a value, since the 4f electrons are frozen as a round shell, which leaves out their own gradient.", "Among the atoms of Os, Vzz lies along 4 different directions.", "By Löwdin's projections in our DFT code, Os's d orbitals hold 7.21 electrons, and dxy + dx²−y² − (dxz + dyz)/2 − dz² is +0.18, with z along the axis of Vzz. These counts move charge from anions to cations, so they compare only between sites with like neighbours, and to about 0.03 electron. A positive imbalance makes Vzz more positive, but uneven p orbitals, which aren't counted, often outweigh it.", "At Ge2, a coarser mesh of k-points may change the gradient by up to a quarter, or by 0.04 × 10²¹ V/m² where it is small."]}, "run_times": {"this_property": ["Our DFT code, r²SCAN single point with electric field gradients (40 atoms, 128 k-points): 2.7 min on 4 vCPUs (Intel Xeon).", "Our DFT code, r²SCAN single point with electric field gradients on a coarser k-mesh as a check (40 atoms, 5×5×5 k-mesh): 54 s on 4 vCPUs (Intel Xeon).", "Our DFT code, r²SCAN single point (40 atoms, 128 k-points): 83 s on 16 vCPUs (Intel Xeon).", "Together these used 36 vCPU-minutes."]}}